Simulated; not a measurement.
{"formula": "SrV2O6", "space_group": "Pnma", "property": "Seebeck coefficient against doping and temperature", "of": {"carriers": "holes"}, "method": {"name": "Boltzmann equation at a constant relaxation time, on r²SCAN's bands with spin–orbit coupling", "program": "The DFT code and BoltzTraP2 26.3.1", "known_error": "In our only tests with gaps over 1 eV in r²SCAN, on three oxides and TiCoSb, whose gaps reach 2.2 eV, it fell short of all 14 measured coefficients, typically by a third. Our checks add no k-points between the lines that a note describes, so a value can occasionally be off by several times what they show, above all where many bands cross near an edge, as in a supercell."}, "notes": ["Each mass is that of one parabolic band with as many holes and the same conductivity or Seebeck coefficient.", "The values without an axis are for grains of all orientations side by side.", "While one sign of carrier conducts, the coefficient depends on how the relaxation time changes with energy, and not on its length. The second set of values has scattering in proportion to the density of states, which in doped crystals missed measurements by more, nearly always falling short, and sometimes had the wrong sign.", "Doping only moves the Fermi level in the static crystal's bands, which is crude at 10²¹ per cm³. Phonon drag and polarons are left out, and whether the crystal can be so doped or so heated isn't calculated.", "The remaining notes are on the crystal's structure and ground state.", "In our tests on thirteen oxides of pentavalent V, the gap in r²SCAN was from 13% narrower than the measured one to 30% wider, and more often wider."], "caution": "Some of these results are doubtful; see the notes after them.", "values": {"net_doping_per_cm3": [1e+18, 1e+19, 1e+20, 1e+21], "seebeck_coefficient_microvolt_per_K": {"300 K": [777, 579, 381, 191], "600 K": [859, 660, 462, 267], "900 K": [902, 704, 506, 309]}, "seebeck_coefficient_with_scattering_by_density_of_states_microvolt_per_K": {"300 K": [731, 533, 336, 153], "600 K": [839, 641, 443, 251], "900 K": [889, 691, 493, 297]}, "seebeck_coefficient_by_axis_microvolt_per_K": {"a": {"300 K": [790, 592, 394, 203], "600 K": [863, 664, 466, 269], "900 K": [893, 694, 496, 298]}, "b": {"300 K": [782, 583, 386, 198], "600 K": [876, 677, 479, 285], "900 K": [928, 730, 532, 336]}, "c": {"300 K": [null, null, null, null], "600 K": [null, null, null, null], "900 K": [null, null, null, null]}}, "conductivity_over_relaxation_time_1e18_per_ohm_m_s": {"300 K": [0.003, 0.03, 0.29, 2.6], "600 K": [0.002, 0.02, 0.2, 1.9], "900 K": [0.0017, 0.017, 0.17, 1.7]}, "conductivity_over_relaxation_time_by_axis_1e18_per_ohm_m_s": {"a": {"300 K": [0.0027, 0.027, 0.26, 2.4], "600 K": [0.0019, 0.019, 0.19, 1.9], "900 K": [0.0016, 0.016, 0.16, 1.6]}, "b": {"300 K": [0.0033, 0.033, 0.32, 2.9], "600 K": [0.0024, 0.024, 0.24, 2.3], "900 K": [0.0023, 0.023, 0.23, 2.2]}, "c": {"300 K": [null, null, null, null], "600 K": [null, null, null, null], "900 K": [null, null, null, null]}}, "fermi_level_below_the_valence_band_top_eV": {"300 K": [-0.18, -0.12, -0.06, 0.0], "600 K": [-0.42, -0.3, -0.18, -0.06], "900 K": [-0.67, -0.49, -0.31, -0.13]}, "conductivity_mass_in_electron_masses": {"300 K": [9.5, 9.5, 9.6, 11], "600 K": [14, 14, 14, 15], "900 K": [16, 16, 17, 17]}, "seebeck_mass_in_electron_masses": {"300 K": [9.0, 9.0, 9.0, 8.9], "600 K": [8.5, 8.5, 8.4, 8.4], "900 K": [7.9, 7.9, 7.9, 7.8]}, "highest_power_factor_over_relaxation_time_1e10_W_per_m_K2_s": {"300 K": 9.4, "600 K": 14, "900 K": 16}, "doping_at_that_power_factor_per_cm3": {"300 K": 1e+21, "600 K": 1e+21, "900 K": 1e+21}, "seebeck_coefficient_at_that_power_factor_microvolt_per_K": {"300 K": 191, "600 K": 267, "900 K": 309}, "gap_of_these_bands_eV": 3.09}, "structure": {"cell": {"a": 9.688, "b": 3.645, "c": 12.72}, "sites": [["Sr", "4c", 0.1338, 0.25, 0.1175], ["V", "4c", 0.0025, 0.25, 0.6327], ["V", "4c", 0.2427, 0.25, 0.4065], ["O", "4c", 0.0336, 0.25, 0.4036], ["O", "4c", 0.171, 0.25, 0.6082], ["O", "4c", 0.2818, 0.25, 0.284], ["O", "4c", 0.308, 0.25, 0.9306], ["O", "4c", 0.3927, 0.25, 0.4749], ["O", "4c", 0.4744, 0.25, 0.7399]], "relaxed_in": "r²SCAN", "starting_structure": "a measured one from the Crystallography Open Database"}, "ground_state": {"method": "r²SCAN", "program": "dft", "energy_above_hull_meV_per_atom": 0, "magnetic_order": "none"}, "notes_on_the_results": {"notes": ["The holes are so heavy that they may hop rather than move in bands, which the calculation assumes.", "The bands have a gap of 3.09 eV, against a gap of 3.09 eV without spin–orbit coupling.", "The sums count the calculated bands' states within 1.2 eV of the band edges, with BoltzTraP2's limit on the Fermi function's argument (fd._FD_XMAX) set to 60. For the second set, our script finds the mean squared velocity at each energy in bins of 0.005 meV, on up to eight randomly shifted k-meshes.", "BoltzTraP2 interpolated the bands from 315 k-points that symmetry leaves distinct, and misses further points near the edges by about 3 meV. The crystal's lattice planes lie up to 12.7 Å apart, so each k-point near a band edge was put on a line of 16 across the zone, at right angles to those planes. As a check, the sums were repeated with lines of half as many, and with a Fourier series that is smoother from one line to the next, each time with other random shifts. That changes the given tables of Seebeck coefficients and conductivities by 3% or less, with a coefficient's size taken as at least 86 μV/K and at most 500. Any that it changes by over 5%, or doesn't give, is null, as is an axis's coefficient wherever its conductivity is. So is any mass or power factor that rests on one, or itself changes by over 10%, or whose best doping isn't settled.", "The highest power factor is sought among the dopings of 10¹⁷ to 10²¹ per cm³ that give the coefficient the carriers' own sign, and leave the Fermi level within 0.5 eV of the gap. At 300, 600 and 900 K it is still rising at one of those limits."]}, "run_times": {"this_property": ["r²SCAN+SOC single point with band energies, 4 runs (36 atoms, 20 k-points): from 47 s (bands at 24 k-points) to 11 min (bands at 129 k-points) on 16 vCPUs, summing to 18 min.", "BoltzTraP2, band interpolation and Boltzmann transport, 3 runs (36 atoms, 40 bands): from 15 s (175 irreducible k-points) to 27 s (315 irreducible k-points) on 4 vCPUs (AMD EPYC), summing to 68 s.", "Together these used 4.9 vCPU-hours."]}}